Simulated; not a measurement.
{"formula": "Na2Rh2GeO6", "space_group": "C2/m", "property": "effective masses", "method": {"name": "r²SCAN without spin–orbit coupling or phonons, as the bare bands' conductivity masses, averaged over each edge's carriers at 300 K", "program": "The DFT code and BoltzTraP2 26.3.1"}, "notes": ["A carrier's mass is the harmonic mean over directions.", "The distance to the next band is the least at one k-point, among the states within 0.1 eV of the edge.", "Values are capped at 50 mₑ. A heavier mass is only rough, and the interpolation's noise can make it far too light.", "Coordinates of k are in the reciprocal axes of the conventional cell.", "The remaining notes are on the crystal's structure and ground state.", "In our tests on compounds of Rh, Ir, Pd, Pt or Au with oxygen or a halogen, the gap in r²SCAN was typically 30 to 50% narrower than HSE06's, which may itself be too wide."], "caution": "Some of these results are doubtful; see the notes after them.", "values": {"electron_mass_mₑ": 2.5, "electron_masses_by_direction_mₑ": {"at 18° from a": 1.6, "along b": 3.4, "at 18° from the normal to the ab plane": 3.8}, "electron_density_of_states_mass_mₑ": 4.6, "effective_density_of_conduction_states_at_300_K_per_cm3": 2.5e+20, "conduction_bottom_at": "near k = (0.5, 0, −0.45)", "distance_to_the_next_conduction_band_eV": 0.33, "hole_mass_mₑ": 6.1, "hole_masses_by_direction_mₑ": {"along b": 3.4, "at 2° from a": 5.7, "at 2° from the normal to the ab plane": "over 50"}, "hole_density_of_states_mass_mₑ": 8.5, "effective_density_of_valence_states_at_300_K_per_cm3": 6.2e+20, "valence_top_at": "zone-boundary point k = (0, 1, 0.5)", "distance_to_the_next_valence_band_eV": 0.02}, "structure": {"cell": {"a": 5.217, "b": 9.026, "c": 5.642, "beta": 109.04}, "sites": [["Na", "4g", 0, 0.1729, 0], ["Rh", "4h", 0, 0.334, 0.5], ["Ge", "2c", 0, 0, 0.5], ["O", "4i", 0.2435, 0, 0.3096], ["O", "8j", 0.225, 0.1609, 0.6901]], "relaxed_in": "r²SCAN", "starting_structure": "a calculated one from the Alexandria database"}, "ground_state": {"method": "r²SCAN", "program": "dft", "energy_above_hull_meV_per_atom": 0, "magnetic_order": "none"}, "notes_on_the_results": {"notes": ["Holes, whose edge lies at the zone-boundary point k = (0, 1, 0.5): 3.35 mₑ along b, 5.74 at 2° from a and 53 at 2° from the normal to the ab plane, with a harmonic mean of 6.10. Their density-of-states mass, with all bands and valleys, is 8.51 mₑ. At the edge's own wavevector, the next band lies 0.25 eV lower. Among the states within 0.1 eV of the edge, that vertical distance falls to about 0.02 eV.", "The gap of these bands, 2.18 eV, is well under HSE06's with spin–orbit coupling, 3.78, but HSE06 can overstate the gaps of such compounds, so either may be the nearer."], "on_the_method": {"known_error": "We have no test on bands as narrow as its holes', whose masses depend strongly on the functional, and whose real carriers often hop as small polarons."}}, "run_times": {"this_property": ["r²SCAN single point with band energies, 2 runs (11 atoms, 84 k-points): 10 s (bands at 1 k-point) and 20 s (bands at 129 k-points) on 4 vCPUs (Intel Xeon).", "r²SCAN single point with band energies, 4 runs (11 atoms, 84 k-points): from 7 s (bands at 291 k-points) to 10 s (bands at 320 k-points) on 16 vCPUs (AMD EPYC), summing to 33 s.", "BoltzTraP2, band interpolation and Boltzmann transport (11 atoms, 5 bands, 632 irreducible k-points): 12 s on 4 vCPUs (Intel Xeon).", "Together these used 12 vCPU-minutes."]}}